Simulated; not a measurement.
{"formula": "Y3Mg2Ag3", "space_group": "Immm", "property": "optical response and colour of a metal", "method": {"name": "r²SCAN", "program": "dft", "known_error": "In our tests on 21 metals, its reflectance near 633 nm missed the measured one by 4 percentage points in the median, but by 19 to 28 in copper, TiN and AuAl₂, and in an earlier test by 38 in VN."}, "notes": ["The spectrum is that of independent particles, without local fields or spin–orbit coupling. The free electrons' damping isn't calculated, but taken as 0.1 eV. The transitions between bands are smeared by 0.1 eV, and their lifetimes, which would smooth peaks and dips, are left out.", "A reflectance is a flat surface's at normal incidence, and the colour is that of its mirror reflection in daylight. They and ε are means over polarisations. The film is free-standing and has that mean ε, and the sunlight is AM1.5G. The sphere is far smaller than the wavelength, and a value for a range is a mean over photon energy.", "r²SCAN puts the filled d bands of Ag too high, so any transitions from them begin too low, in a true metal by some tenths of an eV.", "The lowest plasmon is taken as the first energy at which ε₁ rises through zero with an ε₂ under 2, or under 5 if that zero is sharp. The strongest peak of energy loss can lie far higher. Over 8 eV ε₁ often grazes zero, so the plasmon can be many eV wide, and another zero could have counted. Its energy hasn't been tested against measurement."], "values": {"unscreened_plasma_energy_of_free_electrons_eV": 4.06, "least_unscreened_plasma_energy_over_polarisations_eV": 3.71, "polarisation_of_plasmon_and_onset": "along a", "lowest_plasmon_eV": 11.35, "interband_onset_eV": null, "reflectance_percent": {"450 nm": 49, "550 nm": 61, "633 nm": 63, "650 nm": 63}, "permittivity_at_633_nm": {"ε1": -8.1, "ε2": 14}, "interband_ε2": {"0.5 eV": 83, "0.75 eV": 44, "1 eV": 25, "1.25 eV": 20, "1.5 eV": 17, "2 eV": 13, "3 eV": 6.1, "5 eV": 5.0}, "plasmonic_quality_−ε1/ε2_at_633_nm": 0.59, "colour_CIELAB": {"L*": 82, "a*": -1, "b*": 10, "C*": 10}, "sunlight_absorbed_by_an_opaque_piece_percent": 35, "daylight_through_a_10_nm_film_percent": 36, "width_of_hyperbolic_range_eV": 0.0, "absorption_of_a_small_sphere_in_water_um2_per_um3": {"400 to 700 nm": 29, "700 to 1350 nm": 6.1}, "mean_interband_ε2_from_800_to_2500_nm": 34}, "structure": {"cell": {"a": 3.564, "b": 5.166, "c": 20.571}, "sites": [["Y", "2a", 0, 0, 0], ["Y", "4j", 0.5, 0, 0.3773], ["Mg", "4i", 0, 0, 0.2347], ["Ag", "2c", 0.5, 0.5, 0], ["Ag", "4j", 0.5, 0, 0.1266]], "relaxed_in": "r²SCAN", "starting_structure": "a calculated one from the Alexandria database"}, "ground_state": {"method": "r²SCAN", "program": "dft", "energy_above_hull_meV_per_atom": 70, "magnetic_order": "none"}, "notes_on_the_results": {"notes": ["The free electrons' plasma energy is 4.06 eV (4.7 along a, 3.7 along b and 3.7 along c). The plasmon is given for light polarised along a, where the crystal conducts best. With the transitions between bands, the lowest plasmon lies at 11.35 eV, where that polarisation's ε₁ rises through zero and ε₂, with the free electrons' part, is 0.48.", "For light polarised along a, the ε₂ of the transitions between bands is already over 1 at 0.3 eV, the lowest energy that is looked at, so no onset is given. A clear window, in which it stays under 1 just above the plasmon, is looked for only where the plasmon lies under 5 eV.", "The absorption of a small sphere of it in water has no strong, clear peak between 0.5 and 5 eV, but rises to 86 μm² per μm³ by 5 eV. The sphere's plasmon needs ε₁ near −3.5 and a small ε₂.", "From 3.17 eV to 3.78 eV, ε₁ is negative for one polarisation and positive for another, and that is the widest of several such stretches. But to count as hyperbolic it has to be larger in size than ε₂ in both, and no such range is 0.05 eV wide. Within that stretch it comes nearest at 3.36 eV, where ε is −1.3 + 6.4i along a, 1.1 + 6.3i along b and −2.6 + 5.0i along c."]}, "run_times": {"this_property": ["r²SCAN single point with independent-particle optics (8 atoms, 336 k-points, 84-point k-mesh for the optics, 126 bands, k·p interpolation between the k-points): 1.7 min on 4 vCPUs (Intel Xeon)."]}}